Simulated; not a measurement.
{"formula": "BaGa3", "space_group": "P6_3/mmc", "property": "electric field gradients and quadrupole couplings", "method": {"name": "r²SCAN", "program": "dft", "known_error": "In our tests on 74 crystals, 83 quadrupole couplings of various elements lay typically 10% from the measured ones, and within 25% four times in five, though small ones can be far off."}, "notes": ["The gradients are for atoms at rest. Vzz is the tensor's principal value of largest size. A coupling is the size of eQVzz/h, for the isotope's tabulated quadrupole moment Q (Stone, IAEA, INDC(NDS)-0833, 2021)."], "caution": "Some of these results are doubtful; see the notes after them.", "structure": {"cell": {"a": 7.332, "c": 4.481}, "sites": [["Ba", "2c", "1/3", "2/3", 0.25], ["Ga", "6h", 0.8737, 0.7474, 0.25]], "relaxed_in": "r²SCAN", "starting_structure": "a calculated one from the Alexandria database"}, "values": {"sites": {"Ba": {"Vzz_1e21_V_per_m2": -2.95, "asymmetry": 0.0, "isotope": "137Ba", "quadrupole_coupling_size_MHz": 16.8, "highest_NQR_line_MHz": 8.4}, "Ga": {"Vzz_1e21_V_per_m2": -1.18, "asymmetry": 0.89, "Vzz_axis": "at right angles to c", "isotope": "69Ga", "quadrupole_coupling_size_MHz": 4.87, "highest_NQR_line_MHz": 2.74}}}, "ground_state": {"method": "r²SCAN", "program": "dft", "energy_above_hull_meV_per_atom": 101, "magnetic_order": "none"}, "notes_on_the_results": {"notes": ["At Ga, a coarser mesh of k-points changes the gradient by 7%.", "By Löwdin's projections, Ga's p orbital along the axis of Vzz holds 0.69 electrons, and the two across it 0.64 each on average. These counts move charge from anions to cations, so they compare only between sites with like neighbours, and to about 0.03 electron. In our tests an imbalance of under 0.2 electron followed the gradient poorly.", "At Ba, a coarser mesh of k-points may change the gradient by up to a quarter, or by 0.04 × 10²¹ V/m² where it is small.", "Where the asymmetry is near 1, Vzz's sign and axis say little."]}, "run_times": {"this_property": ["r²SCAN single point with electric field gradients (8 atoms, 2,178 k-points): 5 s on 16 vCPUs (AMD EPYC).", "r²SCAN single point with electric field gradients (8 atoms, 1,134 k-points): 22 s on 4 vCPUs (AMD EPYC).", "r²SCAN single point (8 atoms, 539 k-points): 17 s on 4 vCPUs (AMD EPYC).", "Together these used 3.9 vCPU-minutes."]}}